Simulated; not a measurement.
{"formula": "La4Cu3Sb8", "space_group": "P-4m2", "property": "orbital make-up of the electronic states", "method": {"name": "r²SCAN+rVV10, with Löwdin's projections of the states", "program": "our DFT code", "known_error": "In our tests on 61 crystals, our DFT code and VASP agreed within 0.05 eV on a centre and 1 point on a share nine times in ten, but another choice of orbitals often changes a share by 10 to 60% of itself, and typically moves a centre by 0.1 eV, or by 0.3 for an early metal's d and 0.7 for a metal's p."}, "notes": ["Our DFT code projects the states on free atoms' orbitals, made orthogonal by Löwdin's method, and our own script averages over energy, so counts and shares are approximate.", "A shell's centre is the mean energy of the middle 80% of its filled states, over all its element's atoms, and its marks are the means around their 10% and 90% points. Its count includes its share of the bonds, so a formally empty shell has one too.", "Energies are from the Fermi level, and states are counted down to −12 eV, or −17 for La 5d, Sb 5s and Sb 5p. A shell may have gaps between its marks, so its centre is a mean and needn't be a level. Weight in a distant band can pull a mark far out, and the centre too.", "Densities of states are of both spins, and are converged to about 5%, except beside narrow peaks and in dips. Those at the Fermi level are averaged over about 0.1 eV, so beside a steep edge they take in its tail.", "The rest of the states lies in shells that aren't named, such as most elements' outer s, or in no orbital, as between the atoms. Most metals' empty p shells aren't projected on, so their neighbours' counts and shares take in part of that weight.", "The d shell of La is wide enough to take in part of the neighbours' states, so its weight in the filled states and at the Fermi level can be too high.", "The f shell of La is empty in the free atom, so its count is mixed in from other states, and its weight in the filled states and at the Fermi level depends much on the projection.", "These states are calculated without spin–orbit coupling, which would split Sb 5p."], "structure": {"cell": {"a": 4.386, "c": 20.33}, "sites": [["La", "2g", 0, 0.5, 0.1266], ["La", "2g", 0, 0.5, 0.6158], ["Cu", "1a", 0, 0, 0], ["Cu", "1b", 0.5, 0.5, 0], ["Cu", "1c", 0.5, 0.5, 0.5], ["Sb", "2e", 0, 0, 0.2544], ["Sb", "2f", 0.5, 0.5, 0.2552], ["Sb", "2g", 0, 0.5, 0.4356], ["Sb", "2g", 0, 0.5, 0.9264]], "relaxed_in": "r²SCAN+rVV10", "starting_structure": "a calculated one from the Alexandria database"}, "values": {"filled_shells": {"La 5d": {"electrons_per_atom": 2.2, "centre_eV": -2.54, "lower_mark_eV": null, "upper_mark_eV": -0.6}, "La 4f": {"electrons_per_atom": 0.2, "centre_eV": -1.48, "lower_mark_eV": -4.9, "upper_mark_eV": -0.2}, "Cu 3d": {"electrons_per_atom": 9.7, "centre_eV": -3.17, "lower_mark_eV": -3.9, "upper_mark_eV": -2.0}, "Sb 5s": {"electrons_per_atom": 1.6, "centre_eV": -9.21, "lower_mark_eV": -10.7, "upper_mark_eV": -5.3}, "Sb 5p": {"electrons_per_atom": 3.5, "centre_eV": -2.57, "lower_mark_eV": -5.4, "upper_mark_eV": -0.7}}, "states_at_the_fermi_level_per_eV_per_atom": 0.33, "mean_states_per_eV_per_atom_in_ranges_from_the_fermi_level": {"−1.5 to 0 eV": 0.62, "−0.3 to 0 eV": 0.32, "0 to 0.3 eV": 0.27, "0 to 1.5 eV": 0.25}, "shares_at_the_fermi_level_percent": {"Sb 5p": 58, "La 5d": 20, "La 4f": 8, "Cu 3d": 7, "Sb 5s": 4, "the rest": 4}, "states_at_the_fermi_level_per_eV_per_atom_of_its_element": {"La 5d": 0.25, "La 4f": 0.095, "Cu 3d": 0.12, "Sb 5s": 0.024, "Sb 5p": 0.36}}, "ground_state": {"method": "r²SCAN+rVV10", "program": "our DFT code", "energy_above_hull_meV_per_atom": 3, "magnetic_order": "none"}, "notes_on_the_results": {"notes": ["Part of La 5d lies far down, among the s bands, which pull its lower mark down to −8.1 eV, so that isn't given as a value.", "Within 1.5 eV of the Fermi level the density of states, per eV and atom and averaged over about 0.1 eV, is highest (0.96) at the lower end of that range. Within 1.5 eV of the Fermi level it is lowest (0.17) at +1.00 eV."]}, "run_times": {"this_property": ["Our DFT code, r²SCAN+rVV10 single point with density of states (15 atoms, 192 k-points, 900-point k-mesh for the density of states): 1.7 min on 16 vCPUs (AMD EPYC)."]}}